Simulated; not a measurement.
{"formula": "AgBS2", "space_group": "P2_1", "property": "electric field gradients and quadrupole couplings", "method": {"name": "r²SCAN", "program": "dft", "known_error": "In our tests on 74 crystals, 83 quadrupole couplings of various elements lay typically 10% from the measured ones, and within 25% four times in five, though small ones can be far off."}, "notes": ["The gradients are for atoms at rest. Vzz is the tensor's principal value of largest size. A coupling is the size of eQVzz/h, for the isotope's tabulated quadrupole moment Q (Stone, IAEA, INDC(NDS)-0833, 2021). A site's number counts its element's sites in the structure's order.", "The remaining notes are on the crystal's structure and ground state.", "r²SCAN puts Cu's and Ag's filled d levels too high, so such a compound's gap is typically 0.6 to 1.1 eV too narrow, and can close."], "values": {"sites": {"Ag": {"Vzz_1e21_V_per_m2": -6.4, "asymmetry": 0.19}, "B": {"Vzz_1e21_V_per_m2": 2.35, "asymmetry": 0.33, "Vzz_axis": "at 90° to its shortest bond (to S)", "isotope": "11B", "quadrupole_coupling_size_MHz": 2.31, "highest_NQR_line_MHz": 1.17}, "S1": {"Vzz_1e21_V_per_m2": -13.3, "asymmetry": 0.72, "isotope": "33S", "quadrupole_coupling_size_MHz": 22.3, "highest_NQR_line_MHz": 12.0}, "S2": {"Vzz_1e21_V_per_m2": -9.33, "asymmetry": 0.37, "isotope": "33S", "quadrupole_coupling_size_MHz": 15.7, "highest_NQR_line_MHz": 8.0}}}, "structure": {"cell": {"a": 4.269, "b": 4.854, "c": 7.511, "beta": 100.23}, "sites": [["Ag", "2a", 0.1778, 0, 0.1153], ["B", "2a", 0.102, 0.1016, 0.6133], ["S", "2a", 0.1599, 0.2962, 0.407], ["S", "2a", 0.2931, 0.2141, 0.8305]], "relaxed_in": "r²SCAN", "starting_structure": "a calculated one from the Alexandria database"}, "ground_state": {"method": "r²SCAN", "program": "dft", "energy_above_hull_meV_per_atom": 72, "magnetic_order": "none"}, "notes_on_the_results": {"notes": ["By Löwdin's projections, B's p orbital along the axis of Vzz holds 0.61 electrons, and the two across it 0.82 each on average. These counts move charge from anions to cations, so they compare only between sites with like neighbours, and to about 0.03 electron. In our tests such counts followed large changes of a gradient, but not always those of about 10%.", "The remaining notes are on the crystal's structure and ground state.", "The crystal lies 72 meV per atom above another structure of this formula, one built by analogy with a form of NaBS₂, in space group R3c."]}, "run_times": {"this_property": ["r²SCAN single point with electric field gradients (8 atoms, 270 k-points): 15 s on 4 vCPUs (AMD EPYC).", "r²SCAN single point (8 atoms, 270 k-points): 22 s on 4 vCPUs (AMD EPYC).", "Together these used 2.5 vCPU-minutes."]}}